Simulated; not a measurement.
{"formula": "AlN", "space_group": "P6_3mc", "property": "a dopant's or impurity's charge states, levels and formation energy", "of": {"defect": "In on Al's site"}, "series": ["Guests on Al's site in AlN (P6_3mc)", "In on Al's site in different crystals"], "results": {"r²SCAN": {"method": {"name": "r²SCAN supercell at one k-point, searched from several starting structures in PBEsol, corrected for its size, and set against HSE06's band edges, with the energies of the states that are stable or nearly so from a larger supercell of 156 atoms", "program": "VASP 6.6.1 for the supercells and the alignment of the band edges, and our DFT code for the host's permittivities, gap in HSE06 and competing phases, with our own scripts for the search, the relaxations and the size correction", "known_error": "As it's run here, against 16 measured levels of s and p elements on a site (12 in Si or Ge), this method was 0.09 eV off on average, or 7% of the gap (34% at worst), where guessing mid-gap is 31% off. That passed our mark. It gave no value for 2 more. The tests of the method as it's run here weren't blind: the calculation, and our rules for which values count, were refined after results on those cases had been seen, though nothing was fitted to them. Formation energies were checked only for 8 interstitial 3d metals in Si, and were 0.43 eV (16%) from measured ones on average, and mostly too low.", "formation_energies": "They are VASP's, all lowered by 0.07 eV, which is our DFT code's difference from it on single points at a charge of 0, each with its own elements. That is because VASP's PAW files here are lighter."}, "values": {"host_band_gap_in_HSE06_eV": 5.6, "stable_charges": [0], "transition_levels": [], "formation_energy_with_fermi_level_at_valence_band_top_eV": {"0": 1.48, "-1": 7.45, "-2": 12.86}, "formation_energy_with_fermi_level_in_mid_gap_eV": 1.48, "growth_for_these_energies": {"favours_the_defect": "most", "chemical_potentials_from_elements_at_0_K_eV": {"In": 0.0, "Al": -2.23}, "in_equilibrium_with": ["elemental In", "N₂ gas at 1000 K and 1 bar"]}}, "bader_charges": {"method": "Bader's partition of r²SCAN's density in our DFT code, on VASP's structures and spins, in units of e. They are usually much smaller than formal charges.", "by_the_cell's_charge": {"0": {"guest": 1.57, "atom_that_it_replaces": 2.5, "nearest_neighbours": [{"element": "N", "count": 4, "mean_charge": -2.28, "in_the_perfect_crystal": -2.5}]}}}, "second_code": {"method": "Our DFT code repeated the stable states in r²SCAN as single points on VASP's structures and spins, with its own PAW files and its own energies of the elements. It then searched each for a lower electronic state, with the spin free and the atoms held. The structures, the band edges, any change in a larger supercell and any hydrogen-like estimate are taken from the first calculation, so those aren't checked.", "formation_energy_from_the_elements_in_mid_gap": {"VASP_eV": 3.77, "dft_eV": 3.7, "difference_as_percent": -1.9}, "search_by_charge": {"0": "It found no state more than 0.05 eV lower."}}}, "HSE06": {"method": {"name": "HSE06 supercell at one k-point, with the atoms relaxed from where r²SCAN left them after a search in PBEsol, and corrected for its size, with r²SCAN's changes of energy in a larger supercell of 156 atoms", "program": "Our DFT code, after the semilocal runs in VASP 6.6.1, with our own scripts for the search, the relaxations and the size correction", "known_error": "As it's run here, against 18 measured levels of s and p elements on a site (13 in Si or Ge), this method was 0.08 eV off on average, or 9% of the gap (36% at worst), and mostly too high, where guessing mid-gap is 32% off. That passed our mark. The tests of the method as it's run here weren't blind: the calculation, and our rules for which values count, were refined after results on those cases had been seen, though nothing was fitted to them."}, "values": {"host_band_gap_eV": 5.6, "stable_charges": [0], "transition_levels": []}}, "DD-RSH-CAM": {"method": {"name": "DD-RSH-CAM supercell at one k-point, with the atoms relaxed from where r²SCAN left them after a search in PBEsol, and corrected for its size, with r²SCAN's changes of energy in a larger supercell of 156 atoms", "program": "Our DFT code, after the semilocal runs in VASP 6.6.1, with our own scripts for the search, the relaxations and the size correction", "known_error": "As it's run here, against 16 measured levels of s and p elements on a site (13 in Si or Ge), this method was 0.10 eV off on average, or 10% of the gap (42% at worst), and mostly too high, where guessing mid-gap is 31% off. That passed our mark. It gave no value for 2 more. The tests of the method as it's run here weren't blind: the calculation, and our rules for which values count, were refined after results on those cases had been seen, though nothing was fitted to them."}, "values": {"host_band_gap_eV": 6.4, "stable_charges": [0, -2], "transition_levels": [{"charges": "0/-2", "above_valence_band_eV": 6.26, "below_conduction_band_eV": 0.14}]}}}, "formation_energy_from_the_elements_in_mid_gap": {"about": "The guest comes from its element at 0 K, and any atom that it replaces returns to its own, so no compound limits their chemical potentials. The Fermi level is in the middle of HSE06's gap, and each method has its own lowest charge there. The elements have r²SCAN's structures and magnetic orders in each method, but for weak moments and moves worth under 0.05 eV, and any change that r²SCAN found in a larger supercell is added in each. Unless it's noted otherwise, the r²SCAN and rev-vdW-DF2 values are VASP's, shifted by our DFT code's difference from it on single points in r²SCAN. The HSE06 value comes from the same code and supercells as its levels, with no dispersion forces. The rev-vdW-DF2 value comes from single points in VASP on r²SCAN's structures and spins, at each charge within 0.5 eV of the lowest in r²SCAN. HSE06's and rev-vdW-DF2's formation energies haven't been checked against measurements.", "r²SCAN": {"program": "VASP, shifted towards our DFT code", "charge": 0, "energy_eV": 3.7}, "HSE06": {"program": "our DFT code", "charge": 0, "energy_eV": 3.75, "by_charge_with_fermi_level_at_valence_band_top_eV": {"0": 3.75}}, "rev-vdW-DF2": {"program": "VASP, shifted towards our DFT code", "charge": 0, "energy_eV": 3.85}, "agreement": {"on_the_sign": "they agree", "spread_eV": 0.15, "spread_as_percent_of_the_mean_size": 4}}, "explaining_quantities": {"about": "These are for the first supercell, and the charges that came out stable, except those whose energy is only an estimate. Each functional relaxes from the last one's structure, and stops once it's predicted to gain under 8 meV more (16 in r²SCAN, after its first step), so distances may be a few hundredths of an Å off its own minimum, or still the last one's. One k-point can split bonds that should be equal, by as much as 6% for a soft centre in a narrow gap, and so a splitting of that size doesn't show a real distortion. A guest's move off its site may be false too. Orbitals are Kohn–Sham ones at the supercell's one k-point, which misses the band edges, and count from that functional's own valence-band top with no correction for the cell's charge, so they aren't transition levels. The nearest atoms needn't all be bonded.", "host_band_edges_on_r²SCAN's_structure_with_the_mean_potentials_aligned": {"r²SCAN": {"valence_band_top_eV": 0.0, "conduction_band_bottom_eV": 4.91}, "HSE06": {"valence_band_top_eV": -0.65, "conduction_band_bottom_eV": 4.95}}, "host_static_permittivity_in_r²SCAN_principal_values": [7.8, 7.8, 9.2], "r²SCAN": {"moments_and_shares": "within VASP's atomic spheres", "nearest_atoms_of_the_replaced_atom_Å": {"N": [1.89, 1.89, 1.89, 1.9]}, "by_charge": {"0": {"nearest_atoms_Å": {"N": [2.08, 2.08, 2.08, 2.1]}, "guest_off_its_site_Å": 0.01, "largest_move_of_a_host_atom_Å": 0.2, "the_cell's_moment_μB": 0, "highest_filled_orbital": {"eV": -0.09, "percent_on_the_guest": 3}, "lowest_empty_orbital": {"eV": 5.41}}}}, "HSE06": {"moments_and_shares": "Hirshfeld's and Voronoi's, in our DFT code", "nearest_atoms_of_the_replaced_atom_Å": {"N": [1.89, 1.89, 1.89, 1.9]}, "by_charge": {"0": {"nearest_atoms_Å": {"N": [2.09, 2.09, 2.1, 2.11]}, "guest_off_its_site_Å": 0.0, "largest_move_of_a_host_atom_Å": 0.21, "the_cell's_moment_μB": 0, "highest_filled_orbital": {"eV": -0.11, "percent_on_the_guest": 2}, "lowest_empty_orbital": {"eV": 6.14, "percent_on_the_guest": 12}}}}, "DD-RSH-CAM": {"moments_and_shares": "Hirshfeld's and Voronoi's, in our DFT code", "nearest_atoms_of_the_replaced_atom_Å": {"N": [1.89, 1.89, 1.89, 1.9]}, "by_charge": {"0": {"nearest_atoms_Å": {"N": [2.09, 2.09, 2.1, 2.12]}, "guest_off_its_site_Å": 0.01, "largest_move_of_a_host_atom_Å": 0.21, "the_cell's_moment_μB": 0, "highest_filled_orbital": {"eV": -0.12, "percent_on_the_guest": 2}, "lowest_empty_orbital": {"eV": 7.06, "percent_on_the_guest": 10}}, "-2": {"nearest_atoms_Å": {"N": [2.21, 2.21, 2.21, 2.77]}, "guest_off_its_site_Å": 0.08, "largest_move_of_a_host_atom_Å": 0.95, "the_cell's_moment_μB": 0, "highest_filled_orbital": {"eV": 3.96, "percent_on_the_guest": 31}, "lowest_empty_orbital": {"eV": 7.2, "percent_on_the_guest": 12}}}}}, "structure": {"host": {"relaxed_in": "r²SCAN", "relaxed_by": "our DFT code", "cell": {"a": 3.107, "c": 4.979}, "sites": [["Al", "2b", "1/3", "2/3", 0], ["N", "2b", "1/3", "2/3", 0.3816]], "starting_structure": "a measured one from the Crystallography Open Database"}, "defect_in_r²SCAN": {"supercell_vectors_Å": [[7.768, 2.691, -4.979], [-1.554, 8.072, -4.979], [7.768, 2.691, 4.979]], "the_16_nearest_atoms_from_the_guest_by_charge_Å": {"0": [["N", 1.71, -0.99, -0.66], ["N", -0.01, 1.97, -0.66], ["N", -1.71, -0.98, -0.66], ["N", -0.01, 0.0, 2.1], ["N", -0.01, 0.0, -3.05], ["Al", 1.58, -0.91, -2.53], ["Al", 1.57, -0.91, 2.54], ["Al", -0.01, 1.83, -2.53], ["Al", -1.59, -0.91, -2.53], ["Al", -0.01, 1.82, 2.54], ["Al", -1.58, -0.9, 2.54], ["Al", 1.55, 2.73, 0.0], ["Al", -1.59, -2.71, 0.0], ["Al", 3.14, -0.01, 0.0], ["Al", 1.58, -2.72, 0.0], ["Al", -1.57, 2.74, 0.0]]}}}, "notes": {"on all the methods": ["Charges from +2 to −4 were calculated, in a supercell of 64 atoms whose images lie 9.6 Å apart. There, at one mean-value k-point, away from Γ, VASP relaxed 55 defect structures with PBEsol, and then, with r²SCAN, the best at each charge that the defect held. A relaxation stops, often at its first step in the second functional, once it is predicted to gain under 4 meV more in the first or 8 meV in the second (16 after its first step), and that gain is counted. One that runs out of steps may have up to 50 meV left. The size correction (after Kumagai and Oba) uses a static permittivity of 7.8 to 9.2 by axis. Of the structures in PBEsol, 20 began from random distortions, at charges of 0, −1 and −2. Where PBEsol left other forms near the best there, the lowest few were relaxed in r²SCAN too. Last, four in PBEsol began from the best structure of a nearby charge. That stage found no clearly lower state that is counted.", "An electron that might trap itself beside it wasn't sought.", "Only the nearest neighbours are listed, so longer bonds may be left out.", "Every value leaves out spin–orbit coupling, which in r²SCAN hardly changes the host's gap.", "The host was relaxed with its symmetry kept. On a coarser k-mesh that both codes took, VASP's gap with the supercell's PAW files differs from our DFT code's in HSE06 by −0.013 eV (−0.2%), and in DD-RSH-CAM by −0.056 eV (−0.9%). The conduction-band bottom is set by our DFT code's gap, so depths below it from VASP's cells would change by as much against VASP's own.", "DD-RSH-CAM's share of exact exchange comes from the electronic permittivity in r²SCAN, and wasn't made self-consistent. Fitted to the screening in the random-phase approximation on r²SCAN's bands, its inverse range is 1.43 Å⁻¹.", "The search can still miss a lower structure. In 91 settled defects of a random sample, twelve further random starting structures at each charge that they held lowered the least energy at some Fermi level by over 0.1 eV in 11, in r²SCAN's first supercell. The median of those falls was 0.4 eV (17% of the gap), and the largest 1.9 eV. Counting unstable charges too, 27 of 424 states fell by over 0.1 eV. This record's values include no such further random structures.", "To scale any error here, 0.1 eV is 1.8% of this crystal's gap in HSE06. The tests and other runs of ours that the methods' notes cite mostly used earlier builds of the programs."], "on r²SCAN": ["Aligned by the mean electrostatic potential, HSE06's valence-band top lies 0.65 eV below r²SCAN's, and its conduction-band bottom 0.04 eV above r²SCAN's, whose gap is 4.91 eV with the supercell's settings. Unless it is said below, a deep level stays put while those edges move, so its depth changes by that edge's shift.", "With r²SCAN, VASP also relaxed the states that are stable or nearly so in a larger supercell, of 156 atoms whose images lie 12.3 Å apart, and corrected them likewise. That changed their energies by −0.03 eV at 0 and +0.11 eV at −2. The results include those changes, while the structures are the first cell's. Any other charge takes the change of the nearest one that was repeated. Counting from the valence-band top, the first cell alone gave no level in the gap.", "The defect is neutral at every Fermi level, with no level in the gap. No negative state was found to be stable in the gap (though the crossing (0/−2) lies only 0.10 eV inside the conduction band).", "At a charge of 0, it has 4 N at 2.08 to 2.10 Å, where Al had 4 N at 1.89 Å.", "At a charge of −2 it or the atoms near it can rearrange, but the best such structure that was found misses being stable by 0.20 eV where it comes nearest: it has 3 N at 2.22 Å, where Al had 4 N at 1.89 Å (of which 1 N is now 2.73 Å away), and one N atom has moved 0.9 Å away from the defect's site.", "With the Fermi level at the valence-band top, the formation energy is 19.61 eV at a charge of −3 and 26.50 eV at −4. By these runs those charges are never stable, and in a larger cell the defect may not keep them.", "N₂ is taken as no richer than at 1000 K and 1 bar, and all else is at 0 K.", "HSE06 often makes so wide a gap too narrow, by a few tenths of an eV or, in the widest, by over 2 eV, so levels may lie further from one edge or both than is given, and one just inside the true gap may be missed. The edges' error also passes into the formation energies of charged states, and of those with a shallow or localised carrier.", "The chemical potentials rest on energies at 0 K in r²SCAN, by our DFT code, of the elements, the host and any competing phases, each relaxed within its symmetry and searched for lower magnetic states in small cells. Those phases were picked from lists of known and predicted crystals by earlier calculations and learned potentials' estimates, so one may have been missed. Unmeasured cells that seem to be only the host with a little of the guest weren't counted."], "on HSE06": ["Our DFT code then relaxed the perfect cell and five of the defect's structures in HSE06, on the same lattice. The perfect cell's atoms hardly moved. The valence-band top and the gap of 5.60 eV are HSE06's by our DFT code for the crystal's own cell, whose atoms were relaxed likewise, but on a k-mesh and with its symmetry kept. That hardly changed the gap.", "At each structure's end our DFT code searched for a lower electronic state, with the net spin free. The atoms were held in that search, so it can miss a state that is lower only once they have moved. For the states that count it found none more than 0.03 eV lower.", "With r²SCAN, VASP also relaxed the states that are stable or nearly so in a larger supercell, of 156 atoms whose images lie 12.3 Å apart, and corrected them likewise. That changed their energies by −0.03 eV at 0 and +0.11 eV at −2. HSE06 wasn't run in that cell, and its energies at those charges are given the same changes. Any other charge takes the change of the nearest one that was repeated.", "The defect is neutral at every Fermi level, with no level found in the gap. No positive state was found to be stable in the gap. No negative state was found to be stable in the gap (though the crossing (0/−2) lies only 0.01 eV inside the conduction band).", "Counting from the valence-band top, the study from r²SCAN's energies, in the same gap, has no level in the gap.", "At a charge of 0, it has 4 N at 2.10 Å, where Al had 4 N at 1.89 Å.", "At a charge of −2 it can rearrange, but the best such structure that was found misses being stable by 0.01 eV where it comes nearest: it has 3 N at 2.22 Å, where Al had 4 N at 1.89 Å (of which 1 N is now 2.74 Å away), and one N atom has moved 0.9 Å away from the defect's site.", "The defect's own relaxation in HSE06 gained 0.00 eV at 0, 0.00 eV at −1, 0.01 eV at −2, 0.01 eV at −3 and 0.01 eV at −4.", "HSE06 often makes so wide a gap too narrow, by a few tenths of an eV or, in the widest, by over 2 eV, so levels may lie further from one edge or both than is given, and one just inside the true gap may be missed."], "on DD-RSH-CAM": ["Our DFT code then relaxed the perfect cell and five of the defect's structures in DD-RSH-CAM, on the same lattice. The perfect cell's atoms hardly moved. The valence-band top and the gap of 6.40 eV are DD-RSH-CAM's by our DFT code for the crystal's own cell, whose atoms were relaxed likewise, but on a k-mesh and with its symmetry kept. That hardly changed the gap. DD-RSH-CAM's share of exact exchange falls from 100% at short range to 24% at long range, which is the inverse of the crystal's electronic permittivity, and is half way between at 0.3 Å.", "At each structure's end our DFT code searched for a lower electronic state, with the net spin free. The atoms were held in that search, so it can miss a state that is lower only once they have moved. For the states that count it found none more than 0.03 eV lower.", "With r²SCAN, VASP also relaxed the states that are stable or nearly so in a larger supercell, of 156 atoms whose images lie 12.3 Å apart, and corrected them likewise. That changed their energies by −0.03 eV at 0 and +0.11 eV at −2. DD-RSH-CAM wasn't run in that cell, and its energies at those charges are given the same changes. Any other charge takes the change of the nearest one that was repeated.", "As the Fermi level rises through the gap, the defect's charge goes from 0 to −2. (0/−2) lies 6.26 eV above the valence-band top and 0.14 eV below the conduction-band bottom. It takes more than one electron at once (negative U), and there the charge −1 lies 0.33 eV higher. No positive state was found to be stable in the gap.", "Counting from the valence-band top, the study from r²SCAN's energies, in HSE06's gap of 5.6 eV, has no level in the gap.", "At a charge of 0, it has 4 N at 2.10 Å, where Al had 4 N at 1.89 Å. At a charge of −2, it has 3 N at 2.21 Å, where Al had 4 N at 1.89 Å (of which 1 N is now 2.77 Å away), and one N atom has moved 0.9 Å away from the defect's site.", "The defect's own relaxation in DD-RSH-CAM gained 0.01 eV at 0, 0.00 eV at −1, 0.01 eV at −2, 0.01 eV at −3 and 0.02 eV at −4.", "The following capture's numbers are only for information, and aren't settled, since one of its two states isn't counted as stable. At a charge of −2 the defect can capture a hole from the valence-band top, which frees 5.93 eV. The atoms then move, by 2.2 amu^½ Å in mass-weighted distance, and give 0.93 eV to phonons, so the emission peaks at 5.00 eV. Of that relaxation, 0.15 eV is the correction for the cell's size, mostly for the ions' polarisation beyond it. The motion and its forces are only those within the cell. By the forces that set off that motion, the phonons' mean energy is 69 meV, and so the Huang–Rhys factor is 14. That makes the band 0.60 eV wide at half its height in the cold, and 0.64 eV at 300 K. The two states' parabolas cross 6.7 eV up, which is the classical barrier to capture without light. Any error in DD-RSH-CAM's gap passes into these energies. This capture is at the level (−1/−2), 5.93 eV above the valence-band top and 0.47 eV below the conduction-band bottom. That isn't among the levels above, since the state at a charge of −1 misses being stable by 0.33 eV where it comes nearest. In that state, with one unpaired electron and 40% of the atoms' spin on one In and one N, it has 4 N at 2.16 to 2.32 Å, where Al had 4 N at 1.89 Å.", "That near the conduction-band bottom, and at so high a charge, (0/−2) may not lie in the gap at all, given the error of the correction for the cell's size."]}, "run_times": ["HSE06 single point, with a search for lower states, in our DFT code (64 atoms): 76 s on 8 vCPUs (AMD EPYC).", "HSE06 relaxation, with a search for lower states, in our DFT code (64 atoms): 37 s on 8 vCPUs (AMD EPYC).", "HSE06 band edges of the host in our DFT code, 2 runs (4 atoms): 5 to 7 s each on 16 vCPUs (AMD EPYC, Intel Xeon).", "HSE06 relaxation of the host's own cell in our DFT code (4 atoms): 16 s on 8 vCPUs (Intel Xeon).", "HSE06 relaxation, with a search for lower states, in our DFT code, 5 runs (64 atoms): 10 to 26 s each on one H200.", "DD-RSH-CAM single point, with a search for lower states, in our DFT code (64 atoms): 127 s on 8 vCPUs (AMD EPYC).", "DD-RSH-CAM relaxation, with a search for lower states, in our DFT code (64 atoms): 60 s on 8 vCPUs (AMD EPYC).", "DD-RSH-CAM band edges of the host in our DFT code (4 atoms): 6 s on 16 vCPUs (AMD EPYC).", "DD-RSH-CAM relaxation of the host's own cell in our DFT code (4 atoms): 20 s on 8 vCPUs (Intel Xeon).", "DD-RSH-CAM relaxation, with a search for lower states, in our DFT code, 5 runs (64 atoms): 17 to 46 s each on one H200.", "DD-RSH-CAM single point, with a search for lower states, in our DFT code (64 atoms): 16 s on one H200.", "HSE06 single point of a reference in our DFT code, 2 runs (1 atoms): 12 to 24 s each on 8 vCPUs (AMD EPYC).", "r²SCAN single point, with a search for lower states, in our DFT code, 2 runs (64 atoms): 24 to 32 s each on 8 vCPUs (AMD EPYC, Intel Xeon).", "r²SCAN single point of a reference in our DFT code, 2 runs (1 atoms): 3 to 5 s each on 8 vCPUs (AMD EPYC)."]}